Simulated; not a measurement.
{"material": "amorphous SiO₂/largely crystalline HfO₂ with an oxide layer of 50% Bi and 50% La", "family": "dipole layers between amorphous silica and largely crystalline hafnia", "design": {"dopant": "La", "codopant": "Bi", "share": 50}, "added_cations_1e14_per_cm2": {"Bi": 3.63, "La": 3.63}, "method": "Learned potentials made this structure. NEP89 quenched the two films, and PET-MAD relaxed them, and then, with every mass set to 25 u, melted the middle of the stack at 5000 K, held it at 3200 K for 4.5 ps, cooled it to 1400 K in 9 ps and then to 100 K, and relaxed it. r²SCAN at 500 eV (PAW, Γ point, dipole correction) then relaxed it for up to 12 steps, towards 0.12 eV/Å. Atoms tagged 0 stayed where the potentials put them, and those tagged 2 moved as one body. The undoped stacks' and crystalline oxides' values were calculated beforehand in the DFT code, with the same PAW files. A threshold shift is the vacuum step of a blank, which is the same stack with a layer of HfO₂, less this stack's.", "check_against_measurements": "This method missed its check: for six elements, differences between mean shifts were 0.32 V off, where 0.25 was allowed and predicting no change gives 0.44. That supports a large change's direction, and not its size. The other quantities are unchecked. No measured shift was compared for Bi.", "limits": "There is no silicon channel, gate metal or fixed charge, and the layer was put at the interface by hand. The potentials have no explicit long-range electrostatics. PET-MAD's energies favour large dipoles more than r²SCAN's do, so it probably exaggerates differences between layers. The slab's free faces can set its gap. The melt's height is fixed by an assumed volume for each oxide, which the added thickness mostly repeats.", "note": "This is one small glass. Its step scatters from glass to glass by 0.6 to 1.2 V, depending on the layer, so only the mean of many is a prediction. A state's shares are as the DFT code divides it among the atoms, and another division would give other shares.", "zero_of_the_shifts": "The blank only adds HfO₂ to HfO₂, which should shift nothing, yet its vacuum step lies 0.26 ± 0.05 V from that of the stack with no layer, for an unknown cause. So the zero of these shifts is unsure by about that much, and those from the blank were mostly more negative than the measured ones.", "threshold_shift_of_all_cells_V": {"mean": -0.727, "standard_error": 0.077, "cells": 128, "mean_from_the_stack_with_no_layer": -0.463}, "r2SCAN": {"vacuum_step_hafnia_less_silica_eV": 0.197, "slab_gap_eV": 3.019, "highest_filled_state_shares": {"O": 0.79, "Si": 0.01, "Hf": 0.02, "Bi": 0.17, "La": 0.01}, "lowest_empty_state_shares": {"O": 0.58, "Si": 0.42, "Hf": 0.0, "Bi": 0.0, "La": 0.0}, "threshold_shift_V": -2.583, "largest_force_left_eV_per_angstrom": 0.12, "dopants": {"Bi": {"effective_coordination_number": 3.9, "oxygen_bond_angstrom": 2.233, "share_of_its_oxygens_on_Si": 0.31, "share_of_its_oxygens_on_Hf": 0.46}, "La": {"effective_coordination_number": 5.51, "oxygen_bond_angstrom": 2.448, "share_of_its_oxygens_on_Si": 0.22, "share_of_its_oxygens_on_Hf": 0.67}}, "Si_O_Si_bridges": 44, "oxygens_on_one_Si": 7, "O_O_bonds": 0}, "structure_from_the_learned_potentials": {"cell_angstrom": [10.5, 10.5, 30.0], "elements": "O Si Si Si O O O Si O O O Si Si O Si O Si Si Si O Si O O Si O O O Si Si O O O O O Si O O Si O O Si O O O O Si O O Si O O O O Si O Si O O O Si Si O O Si O O O O O O O O Hf O O Hf O O O O Hf O O Hf Hf O Hf O O O Hf O Hf O O O O O Hf O Hf O O O Hf O O Hf O O Hf Hf O O Hf O O O O Hf Hf O O O O Hf O Hf O O Hf O O O Hf O O O Hf O Hf O O Hf O O Bi O La O O O Bi O La O La O O Bi Bi O La O", "tags": "11100011111001000110111001011001110001011000001100101011000001110010000121212211121221122211111221212111221211112122221122111122221211222222112111111111111111111111", "positions_angstrom": [[0.159, 4.015, 13.369], [4.163, 4.158, 11.772], [6.676, 7.009, 9.379], [1.159, 3.825, 6.174], [6.919, 7.622, 6.19], [6.469, 1.469, 6.411], [9.888, 4.307, 10.113], [9.078, 3.62, 13.218], [9.669, 10.038, 12.551], [7.504, 0.636, 11.282], [3.474, 0.934, 11.124], [8.874, 3.632, 6.5], [10.361, 4.846, 8.675], [4.563, 0.034, 14.376], [3.841, 4.795, 5.978], [1.033, 4.197, 7.761], [7.846, 0.888, 7.089], [7.14, 1.461, 9.946], [4.111, 0.663, 9.72], [4.77, 3.497, 5.579], [8.28, 4.41, 10.523], [9.845, 0.964, 10.297], [2.345, 10.037, 13.198], [8.081, 8.376, 7.074], [1.217, 0.791, 8.411], [8.327, 4.591, 12.125], [1.856, 8.238, 7.592], [3.697, 9.311, 13.776], [0.42, 10.489, 9.601], [8.982, 2.022, 6.793], [10.392, 9.069, 9.044], [5.082, 3.161, 12.614], [5.997, 7.598, 10.733], [6.249, 7.098, 13.485], [2.26, 1.358, 7.308], [3.602, 4.779, 7.577], [3.718, 9.927, 8.802], [9.093, 0.776, 11.764], [2.317, 4.683, 5.386], [7.543, 3.018, 10.082], [1.606, 3.262, 13.174], [7.567, 8.204, 8.633], [1.594, 2.268, 6.16], [10.159, 4.002, 5.548], [4.715, 6.122, 5.656], [6.066, 3.047, 6.462], [4.582, 5.737, 11.862], [5.546, 1.243, 9.658], [0.318, 7.854, 8.067], [0.245, 6.421, 8.841], [1.446, 10.096, 10.767], [8.157, 9.908, 6.533], [1.356, 1.837, 12.37], [4.162, 3.597, 8.52], [8.234, 3.597, 14.582], [5.296, 7.158, 12.197], [7.372, 3.883, 5.938], [3.384, 2.216, 8.121], [7.768, 0.681, 8.674], [3.17, 9.232, 7.425], [5.41, 7.195, 6.666], [4.094, 3.822, 10.097], [7.543, 5.699, 9.84], [2.086, 0.479, 11.948], [5.585, 6.609, 8.181], [2.811, 0.039, 6.532], [9.059, 2.136, 12.6], [9.612, 7.793, 6.946], [8.996, 4.578, 7.822], [4.389, 8.449, 6.734], [5.712, 3.369, 8.034], [4.23, 8.381, 12.538], [4.264, 0.0, 24.186], [7.115, 8.802, 20.931], [5.736, 0.001, 22.801], [3.337, 0.05, 20.439], [2.971, 8.758, 24.558], [8.256, 7.0, 22.606], [7.123, 10.486, 18.895], [4.393, 8.794, 20.694], [0.586, 1.714, 19.117], [8.259, 3.5, 22.607], [9.661, 8.81, 20.683], [4.264, 3.501, 24.188], [6.848, 5.254, 23.092], [4.553, 10.332, 18.673], [0.56, 5.314, 19.186], [5.731, 7.002, 22.798], [0.165, 1.75, 24.609], [0.164, 8.752, 24.611], [5.824, 1.616, 18.413], [9.591, 5.197, 20.608], [8.363, 3.396, 20.477], [7.156, 1.719, 20.974], [1.858, 5.265, 20.976], [3.01, 0.002, 22.6], [5.412, 8.75, 24.614], [1.891, 8.757, 20.891], [9.516, 3.5, 24.189], [1.319, 8.731, 17.176], [1.597, 5.255, 23.087], [1.887, 1.72, 20.933], [6.316, 5.278, 17.113], [1.816, 3.548, 19.054], [1.601, 1.753, 23.085], [0.48, 7.004, 22.796], [7.236, 7.068, 19.056], [6.851, 1.751, 23.094], [4.362, 1.969, 20.016], [6.841, 3.469, 18.967], [5.861, 8.738, 19.193], [8.598, 7.045, 20.51], [5.736, 3.502, 22.801], [7.094, 5.241, 20.925], [1.6, 8.753, 23.084], [0.485, 0.003, 22.795], [0.162, 5.252, 24.611], [5.409, 5.252, 24.614], [9.86, 10.479, 18.74], [3.124, 3.475, 20.567], [9.514, 7.002, 24.188], [8.262, 10.495, 22.608], [4.69, 7.048, 18.907], [9.669, 3.411, 18.754], [4.355, 5.043, 20.309], [8.477, 0.041, 20.478], [3.008, 3.503, 22.604], [9.519, 10.499, 24.187], [8.222, 5.254, 24.562], [8.225, 1.753, 24.563], [0.664, 8.719, 19.19], [2.968, 5.257, 24.557], [4.544, 1.886, 16.9], [1.246, 1.798, 17.134], [6.849, 8.752, 23.091], [3.004, 7.011, 22.602], [0.483, 3.504, 22.796], [2.972, 1.754, 24.557], [4.261, 7.003, 24.186], [5.412, 1.751, 24.614], [3.279, 6.99, 20.458], [3.251, 8.499, 15.112], [8.222, 8.751, 24.564], [6.006, 5.453, 19.153], [9.054, 8.294, 15.354], [2.582, 4.14, 12.222], [5.339, 6.91, 15.952], [9.92, 7.054, 18.871], [2.978, 0.063, 16.745], [6.124, 8.651, 17.081], [2.267, 2.983, 14.605], [0.656, 5.107, 17.061], [8.188, 8.712, 13.529], [1.894, 6.93, 19.061], [8.217, 9.912, 16.692], [3.32, 6.087, 16.396], [8.298, 3.898, 16.86], [9.657, 1.742, 20.645], [1.936, 0.034, 19.01], [2.36, 3.66, 16.66], [1.523, 7.084, 15.867], [7.218, 1.798, 16.819], [6.003, 1.802, 14.477], [7.424, 10.463, 14.51]]}, "structure_after_r2SCAN": {"cell_angstrom": [10.5, 10.5, 30.0], "elements": "O Si Si Si O O O Si O O O Si Si O Si O Si Si Si O Si O O Si O O O Si Si O O O O O Si O O Si O O Si O O O O Si O O Si O O O O Si O Si O O O Si Si O O Si O O O O O O O O Hf O O Hf O O O O Hf O O Hf Hf O Hf O O O Hf O Hf O O O O O Hf O Hf O O O Hf O O Hf O O Hf Hf O O Hf O O O O Hf Hf O O O O Hf O Hf O O Hf O O O Hf O O O Hf O Hf O O Hf O O Bi O La O O O Bi O La O La O O Bi Bi O La O", "tags": "11100011111001000110111001011001110001011000001100101011000001110010000121212211121221122211111221212111221211112122221122111122221211222222112111111111111111111111", "positions_angstrom": [[0.176, 4.005, 13.251], [4.183, 4.146, 11.748], [6.691, 6.996, 9.35], [1.159, 3.825, 6.174], [6.919, 7.622, 6.19], [6.469, 1.469, 6.411], [9.893, 4.277, 10.094], [9.101, 3.613, 13.108], [9.76, 10.016, 12.453], [7.526, 0.598, 11.261], [3.508, 0.873, 11.169], [8.874, 3.632, 6.5], [10.361, 4.846, 8.675], [4.631, -0.043, 14.173], [3.841, 4.795, 5.978], [1.033, 4.197, 7.761], [7.846, 0.888, 7.089], [7.144, 1.448, 9.95], [4.143, 0.602, 9.773], [4.77, 3.497, 5.579], [8.278, 4.399, 10.477], [9.86, 0.97, 10.247], [2.333, 9.991, 13.186], [8.081, 8.376, 7.074], [1.217, 0.791, 8.411], [8.333, 4.613, 12.065], [1.856, 8.238, 7.592], [3.739, 9.244, 13.63], [0.436, 10.481, 9.595], [8.982, 2.022, 6.793], [10.392, 9.069, 9.044], [5.11, 3.161, 12.57], [6.018, 7.599, 10.678], [6.244, 7.156, 13.382], [2.26, 1.358, 7.308], [3.602, 4.779, 7.577], [3.718, 9.927, 8.802], [9.126, 0.748, 11.717], [2.317, 4.683, 5.386], [7.535, 3.009, 10.057], [1.609, 3.228, 13.053], [7.567, 8.204, 8.633], [1.594, 2.268, 6.16], [10.159, 4.002, 5.548], [4.715, 6.122, 5.656], [6.066, 3.047, 6.462], [4.593, 5.73, 11.8], [5.551, 1.231, 9.659], [0.318, 7.854, 8.067], [0.245, 6.421, 8.841], [1.482, 10.057, 10.724], [8.157, 9.908, 6.533], [1.34, 1.813, 12.243], [4.162, 3.597, 8.52], [8.235, 3.562, 14.438], [5.284, 7.158, 12.102], [7.372, 3.883, 5.938], [3.384, 2.216, 8.121], [7.768, 0.681, 8.674], [3.17, 9.232, 7.425], [5.41, 7.195, 6.666], [4.102, 3.808, 10.083], [7.559, 5.687, 9.786], [2.078, 0.432, 11.934], [5.585, 6.609, 8.181], [2.811, 0.039, 6.532], [9.076, 2.132, 12.497], [9.612, 7.793, 6.946], [8.996, 4.578, 7.822], [4.389, 8.449, 6.734], [5.712, 3.369, 8.034], [4.189, 8.364, 12.333], [4.573, -0.194, 23.882], [7.402, 8.605, 20.623], [6.045, -0.193, 22.497], [3.615, -0.155, 20.144], [3.28, 8.563, 24.254], [8.565, 6.805, 22.303], [7.394, 10.285, 18.6], [4.677, 8.587, 20.386], [0.859, 1.523, 18.856], [8.568, 3.306, 22.304], [9.938, 8.619, 20.392], [4.573, 3.306, 23.885], [7.157, 5.059, 22.789], [4.819, 10.154, 18.393], [0.82, 5.125, 18.94], [6.04, 6.807, 22.495], [0.474, 1.556, 24.305], [0.473, 8.558, 24.308], [6.111, 1.416, 18.145], [9.865, 5.008, 20.343], [8.642, 3.202, 20.2], [7.43, 1.52, 20.661], [2.142, 5.09, 20.674], [3.32, -0.193, 22.297], [5.721, 8.555, 24.31], [2.185, 8.558, 20.591], [9.825, 3.306, 23.886], [1.405, 8.573, 16.877], [1.906, 5.061, 22.783], [2.182, 1.527, 20.633], [6.49, 5.068, 16.838], [2.07, 3.37, 18.787], [1.91, 1.558, 22.782], [0.789, 6.81, 22.492], [7.492, 6.863, 18.752], [7.16, 1.556, 22.79], [4.636, 1.794, 19.706], [7.12, 3.286, 18.692], [6.137, 8.548, 18.892], [8.854, 6.853, 20.214], [6.045, 3.307, 22.498], [7.372, 5.053, 20.627], [1.909, 8.559, 22.781], [0.794, -0.192, 22.492], [0.471, 5.058, 24.308], [5.718, 5.058, 24.311], [10.115, 10.304, 18.459], [3.405, 3.284, 20.274], [9.823, 6.807, 23.885], [8.571, 10.3, 22.305], [4.938, 6.866, 18.546], [9.95, 3.222, 18.509], [4.608, 4.86, 19.976], [8.758, -0.152, 20.181], [3.318, 3.309, 22.301], [9.828, 10.304, 23.884], [8.531, 5.059, 24.259], [8.534, 1.559, 24.26], [0.91, 8.529, 18.913], [3.278, 5.063, 24.254], [4.854, 1.7, 16.605], [1.53, 1.63, 16.891], [7.158, 8.557, 22.788], [3.313, 6.816, 22.299], [0.792, 3.309, 22.493], [3.281, 1.56, 24.254], [4.57, 6.809, 23.883], [5.721, 1.556, 24.311], [3.541, 6.807, 20.137], [3.385, 8.355, 14.934], [8.531, 8.556, 24.261], [6.262, 5.259, 18.865], [9.23, 8.064, 15.01], [2.59, 4.133, 12.142], [5.451, 6.756, 15.779], [10.173, 6.85, 18.596], [3.167, -0.083, 16.504], [6.402, 8.491, 16.796], [2.262, 2.882, 14.456], [0.866, 4.914, 16.792], [8.292, 8.535, 13.252], [2.157, 6.752, 18.74], [8.483, 9.724, 16.398], [3.384, 5.881, 16.054], [8.547, 3.761, 16.668], [9.94, 1.546, 20.381], [2.19, -0.178, 18.739], [2.636, 3.572, 16.438], [1.593, 6.908, 15.597], [7.517, 1.615, 16.564], [6.174, 1.658, 14.381], [7.552, 10.266, 14.271]]}, "run_times": ["melt and quench of 2 cells with the learned potential PET-MAD, 64 runs (164 atoms): 2,328 to 7,603 s each on 4 vCPUs (AMD EPYC, Intel Xeon).", "r²SCAN relaxation, 128 runs (164 atoms): 131 to 1,027 s each on 16 vCPUs (AMD EPYC, Intel Xeon).", "HSE06 single point, 4 runs (164 atoms): 417 to 1,067 s each on 16 vCPUs (AMD EPYC, Intel Xeon)."]}